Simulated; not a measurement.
{"formula": "CuAsO4", "space_group": "C2/m", "property": "point defect", "of": {"defect": "Cu vacancy"}, "method": {"name": "HSE06 supercell at one k-point, with the atoms held where r²SCAN+rVV10 left them after a search in PBEsol, and corrected for its size", "program": "VASP 6.6.1, with our DFT code for the band gap and the permittivities, and pydefect 0.10.1 for the correction"}, "notes": ["Charges from +3 to −3 were calculated, in a supercell of 72 atoms whose images lie 9.6 Å apart. There, at one mean-value k-point, away from Γ, VASP relaxed 46 defect structures with PBEsol, and then, with r²SCAN+rVV10, the best at each charge that the defect held. A relaxation stops, often at its first step in the second functional, once it is predicted to gain under 4 meV more in the first or 8 meV in the second, and that gain is counted. One that runs out of steps may have up to 50 meV left. The size correction (after Kumagai and Oba) uses a static permittivity of 4.5 to 18.0 by axis.", "The remaining notes are on the crystal's structure and ground state.", "In our tests on oxides and fluorides of Cu or Ag that is beyond divalent, the gap in r²SCAN+rVV10 was typically 45 to 65% narrower than HSE06's, which may itself be too wide."], "caution": "Some of these results are doubtful; see the notes after them.", "structure": {"cell": {"a": 9.242, "b": 2.711, "c": 5.917, "beta": 122.2}, "sites": [["Cu", "2a", 0, 0, 0], ["As", "2d", 0, 0.5, 0.5], ["O", "4i", 0.1514, 0, 0.586], ["O", "4i", 0.4394, 0, 0.1384]], "relaxed_in": "r²SCAN+rVV10", "starting_structure": "a calculated one from the Alexandria database"}, "values": {"host_band_gap_eV": 2.15, "stable_charges": [2, 0, -1], "transition_levels": [{"charges": "+2/0", "above_valence_band_eV": 0.89, "below_conduction_band_eV": 1.26}, {"charges": "0/-1", "above_valence_band_eV": 2.02, "below_conduction_band_eV": 0.12}]}, "ground_state": {"method": "r²SCAN+rVV10", "program": "our DFT code", "energy_above_hull_meV_per_atom": 95, "magnetic_order": "none"}, "notes_on_the_results": {"notes": ["VASP then ran HSE06 on seven of the defect's structures and on the perfect cell, with the atoms held. Those are the states that were stable in r²SCAN or might become so, and the hybrid hasn't tested any other charge. The valence-band top is the perfect cell's highest level, moved by r²SCAN's step from its k-point to the true top, and the gap of 2.1 eV is HSE06's by our DFT code.", "As the Fermi level rises through the gap, the defect's charge goes from +2 to 0, then −1. (+2/0) lies 0.89 eV above the valence-band top and 1.26 eV below the conduction-band bottom. It takes more than one electron at once (negative U), and there the charge +1 lies 0.17 eV higher. (0/−1) lies 2.02 eV above the valence-band top and 0.12 eV below the conduction-band bottom.", "Counting from the valence-band top, the study from r²SCAN+rVV10's energies, in the same gap, has (+3/+2) at 0.40 eV; (+2/0) at 0.82 eV; (0/−2) at 1.93 eV; (−2/−3) at 2.15 eV.", "At a charge of −1, its 4 nearest O (at first 1.82 Å away) move by up to 0.5 Å inwards, and two O have formed a bond of 1.39 Å. At a charge of 0, with one unpaired electron and 83% of the atoms' spin on two O and one Cu, its 4 nearest O (at first 1.82 Å away) move by up to 0.7 Å inwards, and two O have formed a bond of 1.27 Å. At a charge of +2, with one unpaired electron and 76% of the atoms' spin on four O, its 4 nearest O (at first 1.82 Å away) move about 0.5 Å inwards, and 4 atoms have between them formed 2 O–O bonds of 1.33 Å.", "At a charge of 0, HSE06 leaves a force of 1.3 eV/Å, net of any in the perfect cell, on an atom, so that state might gain up to some tenths of an eV by relaxing.", "At a charge of −1 or above, the vacancy's holes can bond the anions around it in many ways. So further starting structures brought those anions together, or moved one towards the empty site. The most promising new structures, if any, were also relaxed in r²SCAN+rVV10, and count where it finds them clearly lower. A still lower one isn't ruled out. Not every starting structure settled in the search for a distortion that traps a hole at a charge of −3, so a lower state at a charge of −2 may have been missed.", "In the study in r²SCAN, the last electron at a charge of −1 is bound hardly more deeply, if at all, than one that traps itself in the perfect crystal, which gains perhaps 0.22 eV with its self-interaction avoided. So it may belong or pass to the host, and that charge may not be stable.", "The remaining notes are on the crystal's structure and ground state.", "Another structure of this formula, one built by analogy with a form of AuAsO₄, in space group C2/c, lies 16 meV per atom below the crystal."], "on_the_method": {"known_error": "This sort of defect wasn't checked systematically, but donors' levels deeper than 0.1 eV were 0.3 eV from measured ones on average, and anion vacancies' 0.5 eV."}}, "run_times": {"this_property": ["Our DFT code, r²SCAN single point, 2 runs (6 atoms): 6 s (144 k-points) and 8 s (675 k-points) on 4 vCPUs (AMD EPYC).", "Our DFT code, r²SCAN single point with band energies, 3 runs (6 atoms, 400 k-points): from 7 s (bands at 33 k-points) to 16 s (bands at 498 k-points) on 4 vCPUs (AMD EPYC), summing to 31 s.", "Our DFT code, HSE06 single point with band energies (6 atoms, 240 k-points, bands at 5 k-points): 69 s on 16 vCPUs (AMD EPYC).", "Our DFT code, r²SCAN single point with band energies (6 atoms, 288 k-points, bands at 4 k-points): 8 s on 4 vCPUs (AMD EPYC).", "Our DFT code, r²SCAN DFPT Γ-point phonons, permittivity and Born charges with their ground state (6 atoms, 400 k-points, further k-points of its own for the field's response): 18 s on 16 vCPUs (AMD EPYC).", "pydefect, finite-size charge corrections, 59 runs: 2 to 5 s each on 4 vCPUs, summing to 2.5 min.", "Its runs, timed or not, include those on the perfect crystal, and the semilocal search for the defect's structures."]}}